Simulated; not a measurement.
{"formula": "CuAlGeS4", "space_group": "I-4", "property": "point defect", "of": {"defect": "Al on Cu's site"}, "method": {"name": "r²SCAN supercell at one k-point, searched from several starting structures in PBEsol, corrected for its size, and set against HSE06's band edges", "program": "VASP 6.6.1, with our DFT code for the band edges and the permittivity, and pydefect 0.10.1 for the correction"}, "notes": ["Charges from +2 to −4 were calculated, in a supercell of 56 atoms whose images lie 10.7 Å apart. There, at one mean-value k-point, away from Γ, VASP relaxed 27 defect structures with PBEsol, and then, with r²SCAN, the best at each charge that the defect held. A relaxation stops, often at its first step in the second functional, once it is predicted to gain under 4 meV more in the first or 8 meV in the second, and that gain is counted. One that runs out of steps may have up to 50 meV left. The size correction (after Kumagai and Oba) uses a static permittivity of 7.8 to 9.2 by axis.", "The remaining notes are on the crystal's structure and ground state.", "r²SCAN puts Cu's and Ag's filled d levels too high, so such a compound's gap is typically 0.6 to 1.1 eV too narrow, and can close."], "caution": "Some of these results are doubtful; see the notes after them.", "structure": {"cell": {"a": 5.338, "c": 10.031}, "sites": [["Cu", "2a", 0, 0, 0], ["Al", "2b", 0, 0, 0.5], ["Ge", "2c", 0, 0.5, 0.25], ["S", "8g", 0.2452, 0.2498, 0.3719]], "relaxed_in": "r²SCAN", "starting_structure": "a calculated one, made by putting other elements into a structure from the Materials Project or the Crystallography Open Database and relaxing it with the learned potential PET-OMat"}, "values": {"host_band_gap_eV": 2.97, "stable_charges": null, "transition_levels": [{"charges": "+2/+1", "above_valence_band_eV": null, "below_conduction_band_eV": null}, {"charges": "+1/0", "above_valence_band_eV": null, "below_conduction_band_eV": null}, {"charges": "0/-1", "above_valence_band_eV": 2.33, "below_conduction_band_eV": 0.64}, {"charges": "-1/-2", "above_valence_band_eV": 2.72, "below_conduction_band_eV": 0.25}], "formation_energy_with_fermi_level_at_valence_band_top_eV": {"+2": -1.16, "+1": null, "0": 2.55, "-1": 4.88, "-2": 7.6, "-3": 10.6, "-4": 13.62}, "formation_energy_with_fermi_level_in_mid_gap_eV": null, "growth_for_these_energies": {"favours_the_defect": "most", "chemical_potentials_from_elements_at_0_K_eV": {"Al": -2.25, "Cu": -0.43}, "in_equilibrium_with": ["elemental Ge", "solid GeS₂ from the Materials Project", "solid CuAl₅S₈ from the Materials Project"]}, "opposite_growth": {"chemical_potentials_from_elements_at_0_K_eV": {"Al": -3.09, "Cu": -0.71}, "in_equilibrium_with": ["solid GeS₂ from the Materials Project", "solid CuAl₅S₈ from the Materials Project", "solid Cu₃GeS₄ from Alexandria"], "adds_to_formation_energy_eV": 0.56}, "unpaired_electrons": {"+2": 0, "+1": 1, "0": 0, "-1": 1, "-2": 0}}, "ground_state": {"method": "r²SCAN", "program": "our DFT code", "energy_above_hull_meV_per_atom": 0, "magnetic_order": "none"}, "notes_on_the_results": {"notes": ["Aligned by the mean electrostatic potential, HSE06's valence-band top lies 0.67 eV below r²SCAN's, and its conduction-band bottom 0.23 eV above r²SCAN's, whose gap is 2.08 eV with the supercell's settings. Unless it is said below, a deep level stays put while those edges move, so its depth changes by that edge's shift.", "The charges' crossing (+2/0) lies 1.85 eV above the valence-band top.", "At a charge of +2, it has 4 S at 2.28 Å, where Cu had 4 S at 2.30 Å. At a charge of 0, it has 4 S at 2.19 to 2.31 Å, where Cu had 4 S at 2.30 Å. At a charge of −1, with one unpaired electron and 72% of the atoms' spin on one Ge and three S, it has 4 S at 2.20 to 2.34 Å, where Cu had 4 S at 2.30 Å. At a charge of −2, it has 4 S at 2.20 to 2.34 Å, where Cu had 4 S at 2.30 Å. At a charge of +1 the defect has the localised electron. 30% of its orbital is on one Ge, with 49% in all on four S nearby. The Ge's 4 bonds to S, of 2.22 to 2.33 Å, lengthen by between 0.10 and 0.23 Å.", "At a charge of −4 it or the atoms near it can rearrange, but the best such structure that was found misses being stable by 0.07 eV where it comes nearest: it has 4 S at 2.18 to 2.34 Å, where Cu had 4 S at 2.30 Å, and lies 0.3 Å off the site, and 2 S atoms have moved 0.7 to 0.9 Å off their sites.", "The following capture's numbers are only for information, and aren't settled, since the energy of one of its two charges isn't. At a charge of +1 the defect can capture a hole from the valence-band top, which frees 1.70 eV. The atoms then move, by 2.8 amu^½ Å in mass-weighted distance, and give 0.63 eV to phonons, so the emission peaks at 1.07 eV. Of that relaxation, 0.08 eV is the correction for the cell's size, mostly for the ions' polarisation beyond it. The motion and its forces are only those within the cell. By the forces that set off that motion, the phonons' mean energy is 35 meV, and so the Huang–Rhys factor is 18. That makes the band 0.35 eV wide at half its height in the cold, and 0.46 eV at 300 K. The two states' parabolas cross 0.45 eV up, which is the classical barrier to capture without light. Any error in HSE06's gap passes into these energies.", "At a charge of −2 and −4 at least one starting structure didn't settle, or rearranged the whole cell, and is left out. That near the conduction-band bottom, and at so high a charge, (−1/−2) may not lie in the gap at all, given the error of the correction for the cell's size.", "At a charge of +1 the electron is loosely trapped. In our tests such ones came out up to 1.1 eV deeper than in HSE06, so that charge's energy and levels aren't settled. That charge may be the lowest in mid-gap, so the energy there isn't settled.", "These numbers aren't settled, and are only for information. The charges that came out stable are +2, +1, 0, −1 and −2. With the Fermi level at the valence-band top, the formation energy came out at 0.54 eV at a charge of +1. A localised carrier's energy is from an orbital of the distorted cell without it, and moves with its band edge from r²SCAN to HSE06. Counted from the valence-band top, the runs put the level (+2/+1) at 1.70 eV and the level (+1/0) at 2.01 eV. In mid-gap the formation energy came out at 1.81 eV.", "With the Fermi level less than 0.58 eV above the valence-band top its energy is below zero, so it would form until it had pushed the Fermi level back.", "The size correction reaches 2.1 eV, so the energy at a charge of −4 is less sure. By this method, the last electron at a charge of −2 is bound hardly more deeply, if at all, than one that traps itself in the perfect crystal, which gains perhaps 0.16 eV with its self-interaction avoided. So it may belong or pass to the host, and that charge may not be stable. This Al has its usual valence at a charge of +2, so at −2 the last electrons may be trapped on the host's atoms beside it. Only the nearest neighbours are listed, so longer bonds may be left out. HSE06 often makes so wide a gap too narrow, by a few tenths of an eV or, in the widest, by over 2 eV, so levels may lie further from one edge or both than is given, and one just inside the true gap may be missed. The edges' error also passes into the formation energies of charged states, and of those with a shallow or localised carrier."], "on_the_method": {"known_error": "This sort of defect wasn't checked systematically, but donors' levels deeper than 0.1 eV were 0.4 eV from measured ones on average, and anion vacancies' 0.6 eV; formation energies were 0.5 eV off for Schottky and Frenkel pairs, nearly all in halides, and a like calculation of neutral oxygen vacancies was 0.8 eV off."}}, "run_times": {"this_property": ["Our DFT code, r²SCAN single point (7 atoms, 75 k-points): 5 s on 4 vCPUs (AMD EPYC).", "Our DFT code, HSE06 single point with band energies (7 atoms, 75 k-points, bands at 5 k-points): 46 s on 16 vCPUs (AMD EPYC).", "Our DFT code, r²SCAN single point with band energies (7 atoms, 128 k-points, bands at 4 k-points): 8 s on 4 vCPUs (Intel Xeon).", "Our DFT code, r²SCAN DFPT Γ-point phonons, permittivity and Born charges with their ground state (7 atoms, 5×5×5 k-mesh, further k-points of its own for the field's response): 20 s on 16 vCPUs (AMD EPYC).", "pydefect, finite-size charge corrections, 32 runs: 2 to 3 s each on 4 vCPUs (AMD EPYC), summing to 77 s.", "Its runs, timed or not, include those on the perfect crystal, and any on an element, but not those behind its hull of competing phases."]}}